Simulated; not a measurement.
{"formula": "ZrCoPdIn", "space_group": "F-43m", "property": "optical response and colour of a metal", "method": {"name": "r²SCAN", "program": "dft", "known_error": "In our tests on 21 metals, its reflectance near 633 nm missed the measured one by 4 percentage points in the median, but by 19 to 28 in copper, TiN and AuAl₂, and in an earlier test by 38 in VN."}, "notes": ["The spectrum is that of independent particles, without local fields or spin–orbit coupling. The free electrons' damping isn't calculated, but taken as 0.1 eV. The transitions between bands are smeared by 0.1 eV, and their lifetimes, which would smooth peaks and dips, are left out.", "A reflectance is a flat surface's at normal incidence, and the colour is that of its mirror reflection in daylight. They and ε are means over polarisations. The film is free-standing and has that mean ε, and the sunlight is AM1.5G. The sphere is far smaller than the wavelength, and a value for a range is a mean over photon energy.", "These are the figures of the magnetic order that is given, and can change much with that order. The plasma energy and colour can be far off if the moments are false. Its magnetic order, with its orbitals, has less symmetry than the structure, and so adds to any difference between polarisations. Domains, or warmth, would average that part out.", "The lowest plasmon is taken as the first energy at which ε₁ rises through zero with an ε₂ under 2, or under 5 if that zero is sharp. The strongest peak of energy loss can lie far higher. Over 8 eV ε₁ often grazes zero, so the plasmon can be many eV wide, and another zero could have counted. Its energy hasn't been tested against measurement.", "The remaining notes are on the crystal's structure and ground state.", "r²SCAN puts the magnetic metals Cr, Fe and Co too low in energy beside many of their compounds, so one that has been made can seem unstable, most of all where that element is among its competing phases.", "r²SCAN can give a metal moments that are too large, or that the real one lacks, and can choose the wrong order."], "caution": "The crystal's structure or ground state is in some doubt; see the notes after the results.", "values": {"unscreened_plasma_energy_of_free_electrons_eV": 3.42, "lowest_plasmon_eV": 13.67, "interband_onset_eV": null, "reflectance_percent": {"450 nm": 44, "550 nm": 47, "633 nm": 46, "650 nm": 45}, "permittivity_at_633_nm": {"ε1": 7.0, "ε2": 16}, "interband_ε2": {"0.5 eV": 11, "0.75 eV": 30, "1 eV": 34, "1.25 eV": 25, "1.5 eV": 19, "2 eV": 16, "3 eV": 12, "5 eV": 11}, "colour_CIELAB": {"L*": 74, "a*": -1, "b*": 3, "C*": 3}, "sunlight_absorbed_by_an_opaque_piece_percent": 50, "daylight_through_a_10_nm_film_percent": 27, "width_of_hyperbolic_range_eV": null, "absorption_of_a_small_sphere_in_water_um2_per_um3": {"400 to 700 nm": 14, "700 to 1350 nm": 5.9}, "mean_interband_ε2_from_800_to_2500_nm": 25}, "structure": {"cell": {"a": 6.471}, "sites": [["Zr", "4a", 0, 0, 0], ["Co", "4c", 0.25, 0.25, 0.25], ["Pd", "4d", 0.75, 0.75, 0.75], ["In", "4b", 0.5, 0.5, 0.5]], "relaxed_in": "r²SCAN", "starting_structure": "a calculated one from the Open Quantum Materials Database"}, "ground_state": {"method": "r²SCAN", "program": "dft", "energy_above_hull_meV_per_atom": 5, "magnetic_order": "antiferromagnetic"}, "notes_on_the_results": {"notes": ["The mean ε₁ first rises through zero at 0.55 eV, but with an ε₂ of 16 that is too damped to count as a plasmon. The lowest zero that is sharp, or has little loss, is the plasmon at 13.67 eV.", "Up to 8 eV, the mean ε₂ of the transitions between bands has local peaks of 38 at 0.9 eV and 17 at 3.9 eV. It is already over 1 at 0.3 eV, the lowest energy that is looked at, so no onset is given. A clear window, in which it stays under 1 just above the plasmon, is looked for only where the plasmon lies under 5 eV.", "The absorption of a small sphere of it in water has no strong, clear peak between 0.5 and 5 eV, but rises to 46 μm² per μm³ by 5 eV. The sphere's plasmon needs ε₁ near −3.5 and a small ε₂.", "From 3.97 eV to 4.17 eV, ε₁ is negative for one polarisation and positive for another. But to count as hyperbolic it has to be larger in size than ε₂ in both, and no such range is 0.05 eV wide. Within that stretch it comes nearest at 4.04 eV, where ε is −0.35 + 14i along c and 0.97 + 16i along b.", "The order of its spins splits polarisations that the structure makes alike, so its contrast between polarisations and any hyperbolic range may owe something to that order, and aren't given as values.", "The remaining notes are on the crystal's structure and ground state.", "In its magnetic order, a distortion strains the crystal by up to 0.2%, which is averaged out in the structure that is given."]}, "run_times": {"this_property": ["r²SCAN single point with independent-particle optics (8 atoms, 1,728 k-points, 133 bands, k·p interpolation between the k-points, spin-polarised): 2.7 min on 16 vCPUs (AMD EPYC)."]}}